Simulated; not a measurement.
{"formula": "La2O3", "space_group": "Ia-3", "property": "point defect", "of": {"defect": "N on O's site"}, "method": {"name": "r²SCAN supercell at one k-point, searched from several starting structures in PBEsol, relaxed in VASP, given its energies by single points in our DFT code, corrected for its size, and set against HSE06's band edges, with VASP's changes of energy in a larger supercell of 160 atoms", "program": "VASP 6.6.1 for the supercells' structures, with our DFT code for their energies, our DFT code for the band edges and the permittivity, and pydefect 0.10.1 for the correction", "known_error": "Twenty-four acceptors' levels were 0.26 eV from measured ones on average, and mostly too deep; formation energies were 0.5 eV off for Schottky and Frenkel pairs, nearly all in halides, and a like calculation of neutral oxygen vacancies was 0.8 eV off; those tests had no larger supercell, with which 21 acceptors' error fell from 0.22 to 0.16 eV. All those tests but the oxygen vacancies' had VASP's energies for the supercells, and not our DFT code's. The cells weren't relaxed again in our DFT code, which would usually change the energies only slightly. A capture's relaxation and emission peak are more sensitive to that."}, "notes": ["The remaining notes are on the crystal's structure and ground state.", "The gap in r²SCAN is typically 20 to 30% too narrow, by our tests."], "caution": "Some of these results are doubtful; see the notes after them.", "values": {"host_band_gap_eV": 4.92, "stable_charges": null, "transition_levels": [{"charges": "+3/+2", "above_valence_band_eV": 1.06, "below_conduction_band_eV": 3.86}, {"charges": "+2/+1", "above_valence_band_eV": null, "below_conduction_band_eV": null}, {"charges": "+1/0", "above_valence_band_eV": null, "below_conduction_band_eV": null}, {"charges": "0/-1", "above_valence_band_eV": 2.18, "below_conduction_band_eV": 2.75}], "formation_energy_with_fermi_level_at_valence_band_top_eV": {"+3": -2.74, "+2": -1.67, "+1": null, "0": 1.82, "-1": 3.99}, "formation_energy_with_fermi_level_in_mid_gap_eV": 1.53, "growth_for_these_energies": {"favours_the_defect": "most", "chemical_potentials_from_elements_at_0_K_eV": {"N": -1.03, "O": -4.78}, "in_equilibrium_with": ["N₂ gas at 1000 K and 1 bar", "solid LaN from our own calculations"]}, "unpaired_electrons": {"+3": 0, "+2": 1, "+1": 0, "0": 1, "-1": 0}, "capture_of_a_carrier": {"charge_before": 0, "captures": "electron", "zero_phonon_line_eV": 2.75, "relaxation_energy_eV": null, "mean_phonon_energy_meV": null, "huang_rhys_factor": null, "classical_barrier_to_nonradiative_capture_eV": null, "emission_peak_if_radiative_eV": null, "emission_width_at_300_K_eV": null}}, "structure": {"cell": {"a": 11.379}, "sites": [["La", "8a", 0, 0, 0], ["La", "24d", 0.2789, 0, 0.25], ["O", "48e", 0.102, 0.1393, 0.6285]], "relaxed_in": "r²SCAN", "starting_structure": "a calculated one from the Materials Project"}, "ground_state": {"method": "r²SCAN", "program": "our DFT code", "energy_above_hull_meV_per_atom": 0, "magnetic_order": "none"}, "notes_on_the_results": {"notes": ["Charges from +3 to −1 were calculated, in a supercell of 80 atoms whose images lie 11.4 Å apart. There, at one mean-value k-point, away from Γ, VASP relaxed 38 defect structures with PBEsol, and then, with r²SCAN, the best at each charge that the defect held. A relaxation stops, often at its first step in the second functional, once it is predicted to gain under 4 meV more in the first or 8 meV in the second, and that gain is counted. One that runs out of steps may have up to 50 meV left. The size correction (after Kumagai and Oba) uses a static permittivity of 17.3.", "Aligned by the mean electrostatic potential, HSE06's valence-band top lies 0.67 eV below r²SCAN's, and its conduction-band bottom 0.35 eV above r²SCAN's, whose gap is 3.90 eV with the supercell's settings. Unless it is said below, a deep level stays put while those edges move, so its depth changes by that edge's shift.", "The formation energies and levels are from single points in our DFT code with r²SCAN, at the same k-point, on the structures that VASP relaxed: the perfect cell's and the defect's at charges of +3, +2, +1, 0 and −1. The elements' energies are our DFT code's too, as the chemical potentials are. The structures, the spins, the orbitals that decide which states count, the changes in the larger supercell and the relaxation that follows a capture are VASP's. So are r²SCAN's own gap and band edges above.", "With r²SCAN, VASP also relaxed the states that are stable or nearly so in a larger supercell, of 160 atoms whose images lie 16.1 Å apart, and corrected them likewise. That changed their energies by +0.03 eV at +3, −0.02 eV at +2, −0.06 eV at +1, 0.00 eV at 0 and +0.01 eV at −1. The results include those changes, while the structures, the relaxation that follows a capture and any other state's energy are the first cell's. Counting from the valence-band top, the first cell alone gave (+3/+2) at 1.10 eV; (+2/0) at 1.74 eV; (0/−1) at 2.16 eV. Not all of that is settled.", "At a charge of −1, it has 4 La at 2.38 to 2.45 Å, where O had 4 La at 2.42 to 2.50 Å. At a charge of 0, with one unpaired electron and 76% of the atoms' spin on one N, it has 4 La at 2.42 to 2.61 Å, where O had 4 La at 2.42 to 2.50 Å. At a charge of +2, with one unpaired electron and 66% of the atoms' spin on one N, it has 1 O at 1.36 Å and 1 La at 2.52 Å, where O had 4 La at 2.42 to 2.50 Å (of which 3 La are now 2.74 to 4.46 Å away), and lies 1.9 Å off the site. At a charge of +3, it has 2 O at 1.45 to 1.48 Å, where O had 4 La at 2.42 to 2.50 Å (of which 4 La are now 2.87 to 5.08 Å away), and lies 2.5 Å off the site.", "At a charge of 0 the defect can capture an electron from the conduction-band bottom, which frees 2.75 eV. The energy that the atoms then give to phonons is too sensitive to the small forces that were left on the initial structure, so it isn't given, and nor is what follows from it. Any error in HSE06's gap passes into these energies.", "Much of the conduction-band bottom lies on La, whose 4f levels r²SCAN misplaces, so the defect's levels are less sure than usual.", "The closed shell at a charge of +1 came out unstable beside a stable open one, from whose structure it wasn't started. So a lower form or spin of it may have been missed, and its energy and levels aren't settled.", "These numbers aren't settled, and are only for information. The charges that came out stable are +3, +2, 0 and −1. With the Fermi level at the valence-band top, the formation energy came out at 0.36 eV at a charge of +1. Counted from the valence-band top, the runs put the level (+2/0) at 1.74 eV.", "N₂ and O₂ are taken as no richer than at 1000 K and 1 bar, and all else is at 0 K. With the Fermi level less than 0.91 eV above the valence-band top, or less than 0.93 eV below the conduction-band bottom, its energy is below zero, so it would form until it had pushed the Fermi level back.", "Its structure at a charge of +1 isn't described here, and may differ by bonds that are broken or made. No charge more positive than +3 was calculated, though it may reach one, so a level may be missing, and the formation energy too high. At a charge of +3 it has moved so far that it is really an interstitial beside a vacancy. Only the nearest neighbours are listed, so longer bonds may be left out. HSE06 often makes so wide a gap too narrow, by a few tenths of an eV or, in the widest, by over 2 eV, so levels may lie further from one edge or both than is given, and one just inside the true gap may be missed. The edges' error also passes into the formation energies of charged states, and of those with a shallow or localised carrier.", "Another form of this crystal is 3 meV per atom lower, so this one may be unstable to a distortion that this supercell can't hold."]}, "run_times": {"this_property": ["Our DFT code, r²SCAN single point, 7 runs: from 14 s (40 atoms, 3×3×3 k-mesh) to 5.8 min (80 atoms, 1 k-point, spin-polarised) on 4 vCPUs, summing to 14 min.", "Our DFT code, HSE06 single point with band energies (40 atoms, 2×2×2 k-mesh, bands at 2 k-points): 3.7 min on 16 vCPUs (AMD EPYC).", "Our DFT code, r²SCAN single point with band energies (40 atoms, 3×3×3 k-mesh, bands at 4 k-points): 11 s on 16 vCPUs (AMD EPYC).", "Our DFT code, r²SCAN DFPT Γ-point phonons, permittivity and Born charges with their ground state (40 atoms, 3×3×3 k-mesh, further k-points of its own for the field's response): 2.3 min on 16 vCPUs (AMD EPYC).", "pydefect, finite-size charge corrections, 44 runs: 2 to 3 s each on 4 vCPUs, summing to 1.8 min.", "Its runs, timed or not, include those on the perfect crystal, and any on an element, but not those behind its hull of competing phases."]}}